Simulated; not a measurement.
{"subject": "Segregation of Ta in place of Al to the Σ5 (310)[001] symmetric tilt boundary of IrAl (CsCl type)", "series": ["Guests in place of Al at the Σ5 (310)[001] symmetric tilt boundary of IrAl (CsCl type), in which the guest changes", "Ta in place of Al at the grain boundaries of IrAl (CsCl type), in which the boundary changes"], "method": "Plane-wave PAW r²SCAN, at a cutoff of 570 eV, with no spin–orbit coupling, zero-point energy or entropy. The periodic cell has 156 sites and one guest for every 0.85 nm² of the boundary, 9.0 Å from its images. Its size is fixed, and its second boundary, whose atoms are held, is 12.8 Å away. The learned potential PET-MAD proposed forms at the boundary from 33 starts. r²SCAN relaxed 4 of those forms, mostly the likeliest to be lowest. The perfect crystal, in a cell of 128 sites, was searched likewise. Throughout, the perfect crystal included, the guest replaces one Al atom. It may prefer another sort of site, which isn't compared here. A guest beside a vacancy wasn't tried, and a large one may lie lower there. Relaxations ran to 0.015 eV/Å, looser than the program's default, on 4 k-points with a Gaussian smearing of 0.25 eV. Each energy is a single point on 26 k-points, at a smearing of 0.15 eV, with a search for lower electronic states, extrapolated to no smearing. In those the program solves a few k-points and interpolates to the rest, which isn't its default, and the search's trials take a coarser mesh. The other cells' meshes are about as dense. The other methods are such single points on r²SCAN's lowest structures, scaled to their own volume of IrAl: PBEsol (330 eV, lengths × 0.9984) and RPBE (330 eV, lengths × 1.0128). Neighbours are an element's atoms up to 1.25 times as far as its nearest. A Bader charge is left out where the program warned that the basins are ill-defined. A segregation energy is a form's energy less that of the guest's lowest form in the perfect crystal, so a negative one means that the boundary binds it. Whether the guest would dissolve or precipitate isn't tested.", "known_errors": "In our tests on 6 cases in conducting compounds, twice the area moved the lowest segregation energy by 0.03 eV on average (3% of the mean size, and at most 0.05 eV), and the change in the work of separation by 0.02 eV on average (2% of the mean size, and at most 0.03 eV). Harder searches on other potentials found a form over 0.05 eV lower, in the bulk or at the boundary, in 1 of 20 random cases, and on the faces in 1 of 20. The wider cells were of NiAl, RuAl and TiN, the searches were in those, ZrN and TaN, and neither had a silicide or an antisite. Perfect IrAl is barely stable against vacancies, and in r²SCAN slightly unstable. ", "lab_check": "Too few measurements could be compared to pass or fail our segregation energies in conducting compounds. Against the only one, a loosely measured free energy in NiAl, r²SCAN bound the guest too strongly, by 438% of the measured size.", "clean_boundary": {"method": "r²SCAN", "crystal": "CsCl type", "sigma": 5, "disorientation_deg": 36.87, "energy_J_m2": 1.369, "excess_volume_A": 0.5, "work_of_separation_J_m2": 3.67, "roomiest_hole_radius_A": 2.25, "roomiest_hole_radius_in_the_bulk_A": 1.67, "repeat_in_coincidence_cells": 1, "found_by": "A search of 1,011 trials on interatomic potentials, ranked by the learned PET-MAD, varied the grains' slide, the boundary's number of atoms and its repeat, at the crystal's composition. r²SCAN relaxed the lowest candidates, and this is the lowest of those that ended soundly, or the simplest that ties with it."}, "in_the_perfect_crystal": [{"form": "in place of Al", "r²SCAN": {"site_without_the_guest": {"neighbours": "8 Ir at a mean 2.59 Å and 6 Al at a mean 2.99 Å", "Voronoi_volume_A3": 13.4}, "guest_to_neighbours_A": {"Ir": [2.63, 2.63, 2.63, 2.63, 2.63, 2.63, 2.63, 2.63], "Al": [3.03, 3.03, 3.03, 3.03, 3.03, 3.03]}, "guest_Voronoi_volume_A3": 13.9, "largest_move_of_the_host_A": 0.04, "guest_Bader_charge_e": 1.71}}], "at_the_boundary": [{"form": "in place of Al, on the plane (the roomiest site)", "such_places_per_nm2": 3.53, "r²SCAN": {"site_without_the_guest": {"neighbours": "8 Ir at a mean 2.72 Å and 6 Al at a mean 3.11 Å", "Voronoi_volume_A3": 15.9}, "guest_to_neighbours_A": {"Ir": [2.72, 2.72, 2.72, 2.72, 2.75, 2.75, 2.75, 2.75], "Al": [3.03, 3.03, 3.15, 3.15, 3.25, 3.26]}, "guest_Voronoi_volume_A3": 16.2, "largest_move_of_the_host_A": 0.05, "guest_Bader_charge_e": 1.71, "segregation_energy_eV": -1.69}}, {"form": "in place of Al, 2.0 Å from the plane", "such_places_per_nm2": 7.06, "r²SCAN": {"site_without_the_guest": {"neighbours": "8 Ir at a mean 2.65 Å and 5 Al at a mean 3.02 Å", "Voronoi_volume_A3": 14.6}, "guest_to_neighbours_A": {"Ir": [2.56, 2.56, 2.72, 2.72, 2.73, 2.73, 2.76, 2.76], "Al": [2.91, 3.02, 3.02, 3.06, 3.26]}, "guest_Voronoi_volume_A3": 15.2, "largest_move_of_the_host_A": 0.15, "segregation_energy_eV": -1.44}}, {"form": "in place of Al, 3.1 Å from the plane (the tightest site)", "such_places_per_nm2": 7.06, "r²SCAN": {"site_without_the_guest": {"neighbours": "8 Ir at a mean 2.58 Å and 6 Al at a mean 3.03 Å", "Voronoi_volume_A3": 13.4}, "guest_to_neighbours_A": {"Ir": [2.52, 2.52, 2.66, 2.66, 2.67, 2.67, 2.69, 2.69], "Al": [3.01, 3.02, 3.02, 3.04, 3.1, 3.2]}, "guest_Voronoi_volume_A3": 14.1, "largest_move_of_the_host_A": 0.14, "guest_Bader_charge_e": 1.75, "segregation_energy_eV": -1.09}}, {"form": "in place of Al, 1.3 Å from the plane", "such_places_per_nm2": 7.06, "r²SCAN": {"site_without_the_guest": {"neighbours": "6 Ir at a mean 2.57 Å and 6 Al at a mean 2.92 Å", "Voronoi_volume_A3": 14.5}, "guest_to_neighbours_A": {"Al": [2.6, 2.98, 3.02, 3.02, 3.06, 3.07], "Ir": [2.6, 2.6, 2.65, 2.66, 2.72, 2.72]}, "guest_Voronoi_volume_A3": 15.7, "largest_move_of_the_host_A": 0.17, "segregation_energy_eV": -0.67}}], "lowest_form": {"segregation_energy_eV": {"r²SCAN": -1.69, "PBEsol": -1.56, "RPBE": -1.45}, "agreement": "The methods agree on the sign. In r²SCAN, PBEsol and RPBE the boundary binds the guest. They span 0.24 eV, or 14% of the largest."}, "cohesion": {"method": "The cell is parted at the weakest cut that was found for the clean boundary (others may be as weak) by 13 Å of vacuum, with a dipole correction, and relaxed. The change in the work of separation is the guest's energy on the faces less that in its lowest form at the boundary (Rice and Wang's measure), so a positive one strengthens it and a negative one embrittles it. This is ideal brittle parting, with no plasticity, and it matters only as far as the guest gathers there. r²SCAN relaxed 3 of the potential's forms on the faces.", "lab_check": "Too few measurements could be compared to pass or fail our changes to cohesion in conducting compounds. r²SCAN had the right sign for 0 of 2 guests that mechanical tests find to strengthen NiAl's boundaries, or for 2 of 2 with the guest left where the cut finds it. No other compound was checked.", "with_the_guest_in_its_lowest_form_on_or_just_under_either_face": {"form": "in place of Al, 2.5 Å beneath the outermost plane of a face that ends in Al", "r²SCAN": {"site_without_the_guest": {"neighbours": "8 Ir at a mean 2.58 Å and 6 Al at a mean 2.98 Å", "Voronoi_volume_A3": 13.2}, "guest_to_neighbours_A": {"Ir": [2.55, 2.55, 2.6, 2.6, 2.69, 2.69, 2.7, 2.7], "Al": [2.79, 3.01, 3.02, 3.02, 3.1, 3.16]}, "guest_Voronoi_volume_A3": 13.9, "largest_move_of_the_host_A": 0.17, "guest_Bader_charge_e": 1.78, "change_in_work_function_eV": -0.09, "segregation_energy_eV": -1.69}, "change_in_work_of_separation_eV_per_guest": {"r²SCAN": 0.0, "PBEsol": -0.02, "RPBE": -0.03}, "at_this_coverage": {"r²SCAN": {"J_m2": 0.0, "percent_of_the_clean_work": 0.0}}, "agreement": "In r²SCAN, PBEsol and RPBE the value is within 0.05 eV of zero."}, "with_the_guest_left_where_that_cut_finds_it": {"form": "in place of Al, in the outermost plane of a face that ends in Al", "r²SCAN": {"site_without_the_guest": {"neighbours": "4 Ir at a mean 2.50 Å and 3 Al at a mean 2.90 Å"}, "guest_to_neighbours_A": {"Ir": [2.52, 2.52, 2.56, 2.56], "Al": [2.86, 3.03, 3.03]}, "largest_move_of_the_host_A": 0.09, "guest_Bader_charge_e": 1.26, "change_in_work_function_eV": -0.32, "segregation_energy_eV": -0.68}, "change_in_work_of_separation_eV_per_guest": {"r²SCAN": 1.01, "PBEsol": 1.01, "RPBE": 0.91}, "at_this_coverage": {"r²SCAN": {"J_m2": 0.19, "percent_of_the_clean_work": 5.2}}, "agreement": "The methods agree on the sign. In r²SCAN, PBEsol and RPBE it raises the work of this parting, which isn't the easiest. They span 0.10 eV, or 10% of the largest."}}, "structure": {"about": "The lowest form at the boundary, relaxed in r²SCAN, in Å, from the guest outwards. The boundary is normal to z.", "cell": [[8.981, 0.0, 0.0], [0.0, 9.467, 0.0], [0.0, 0.0, 25.613]], "atoms": "Ta 0.00 0.00 0.00; Ir -1.50 -1.84 1.32; Ir 1.51 -1.84 1.32; Ir -1.50 -1.85 -1.32; Ir 1.50 -1.85 -1.32; Ir 1.49 0.95 -2.10; Ir -1.50 0.95 -2.10; Ir -1.49 0.95 2.10; Ir 1.50 0.95 2.10; Al -3.03 -0.01 0.00; Al 3.03 -0.01 0.00; Al 0.00 2.88 -1.29; Al 0.00 2.88 1.29; Al 0.00 -0.98 -3.11; Al 0.00 -0.97 3.11; Al 0.00 -3.78 1.97; Al 0.00 -3.78 -1.97; Al -2.99 2.86 -1.31; Al 2.99 2.86 -1.31; Al -2.99 2.87 1.31; Al 2.99 2.87 1.31; Al 0.00 1.85 -4.01; Al 0.00 1.85 4.01; Al -3.00 -0.97 -3.10; Al -3.00 -0.96 3.10; Al 3.00 -0.97 -3.10; Al 3.00 -0.96 3.10; Ir 1.51 4.64 0.00; Ir -1.50 4.64 0.00; Ir -4.49 -1.85 1.31; Ir -4.49 -1.85 -1.31; Ir 4.49 0.95 -2.10; Ir -4.49 0.96 2.10; Ir -1.50 3.80 -3.11; Ir 1.50 3.80 -3.11; Ir -1.49 3.80 3.11; Ir 1.50 3.80 3.11; Ir -1.50 -2.88 4.06; Ir 1.50 -2.88 4.06; Ir -1.50 -2.89 -4.06; Ir 1.50 -2.89 -4.06; Ir -1.50 -0.03 -5.00; Ir 1.50 -0.03 -5.00; Ir -1.50 -0.03 5.00; Ir 1.50 -0.03 5.00; Al -3.01 -3.79 1.97; Al 3.01 -3.79 1.97; Al -3.01 -3.80 -1.97; Al 3.01 -3.80 -1.97; Al -3.00 1.85 -4.02; Al 3.00 1.85 -4.02; Al -3.00 1.85 4.02; Al 3.00 1.85 4.02; Al 0.00 -1.95 5.92; Al 0.00 -1.95 -5.92; Ir -4.49 4.58 0.00; Ir -4.49 3.81 -3.11; Ir -4.49 3.81 3.11; Ir -4.49 -2.88 4.06; Ir -4.49 -2.89 -4.06; Ir -1.49 2.79 -5.92; Ir 1.50 2.79 -5.92; Ir -1.49 2.80 5.92; Ir 1.50 2.80 5.92; Ir -4.49 -0.04 -5.01; Ir -4.49 -0.04 5.01; Al 0.00 4.71 -5.00; Al 0.00 4.72 5.00; Al -2.99 -1.95 5.93; Al -2.99 -1.96 -5.93; Al 2.99 -1.95 5.93; Al 2.99 -1.96 -5.93; Al 0.00 0.90 -6.90; Al 0.00 0.90 6.90; Al -2.99 4.71 -5.00; Al 2.99 4.71 -5.00; Al -2.99 4.72 5.00; Al 2.99 4.72 5.00; Al -2.99 0.90 6.90; Al -2.99 0.90 -6.90; Al 2.99 0.90 -6.90; Al 2.99 0.90 6.90; Ir -4.49 2.79 -5.92; Ir -4.49 2.80 5.92; Ir -1.50 -1.02 7.82; Ir 1.50 -1.02 7.82; Ir 1.50 -1.02 -7.82; Ir -1.50 -1.02 -7.82; Ir -1.50 -3.85 6.91; Ir 1.50 -3.85 6.91; Ir 1.50 -3.85 -6.91; Ir -1.50 -3.85 -6.91; Al 0.00 3.70 7.83; Al 0.00 3.70 -7.83; Ir -4.49 -1.02 7.82; Ir -4.49 -1.02 -7.82; Ir -1.50 1.83 8.76; Ir 1.50 1.83 -8.76; Ir 1.50 1.83 8.76; Ir -1.50 1.83 -8.76; Ir -4.49 -3.85 6.91; Ir -4.49 -3.85 -6.91; Al -2.99 3.70 7.83; Al 2.99 3.70 7.83; Al -2.99 3.70 -7.83; Al 2.99 3.70 -7.83; Al 0.00 -2.90 8.81; Al 0.00 -2.90 -8.81; Al 0.00 -0.08 9.72; Al 0.00 -0.08 -9.73; Al -2.99 -2.90 8.81; Al 2.99 -2.90 8.81; Al -2.99 -2.90 -8.82; Al 3.00 -2.90 -8.82; Ir -4.49 1.83 8.76; Ir -4.49 1.83 -8.77; Al -2.99 -0.08 9.73; Al 3.00 -0.08 9.73; Al -2.99 -0.08 -9.73; Al 3.00 -0.08 -9.73; Ir 1.50 4.60 9.73; Ir -1.50 4.60 9.73; Ir 1.50 4.60 -9.73; Ir -1.50 4.60 -9.73; Ir -1.50 -2.00 10.72; Ir 1.50 -2.00 10.72; Ir -1.49 -2.00 -10.72; Ir 1.50 -2.00 -10.72; Al 0.00 2.72 10.85; Al 0.00 2.72 -10.85; Al -2.99 2.72 10.85; Al 2.99 2.72 10.85; Al -2.99 2.72 -10.85; Al 2.99 2.72 -10.85; Ir -1.50 0.78 11.52; Ir 1.50 0.78 11.52; Ir -1.50 0.78 -11.52; Ir 1.50 0.78 -11.52; Ir -4.49 4.60 9.73; Ir -4.49 4.60 -9.73; Ir -4.49 -2.00 -10.72; Ir 4.49 -2.00 10.72; Al 0.00 -3.90 11.51; Al 0.00 -3.90 -11.51; Ir -4.49 0.78 11.52; Ir -4.49 0.78 -11.52; Al -2.99 -3.90 11.51; Al 2.99 -3.90 11.51; Al -2.99 -3.90 -11.51; Al 2.99 -3.90 -11.51; Al 0.00 -1.07 12.81; Al -2.99 -1.07 12.81; Al 2.99 -1.07 12.81; Ir -1.50 3.82 12.81; Ir 1.50 3.82 12.81; Ir -4.49 3.82 12.81"}, "run_times": ["relaxations with the learned potential PET-MAD, which propose the guest's sites, 3 runs (128 to 156 atoms): 42 to 101 s each on 16 vCPUs (AMD EPYC, Intel Xeon).", "r²SCAN relaxation, 8 runs (128 to 156 atoms): 139 to 735 s each on 8 vCPUs (AMD EPYC, AMD EPYC 9755, Intel Xeon).", "r²SCAN single point, with a search for lower electronic states, in the DFT code, 3 runs (128 to 156 atoms): 34 to 68 s each on one H200.", "r²SCAN single point, with a search for lower electronic states, in the DFT code, 5 runs (128 to 156 atoms): 638 to 1,069 s each on 16 vCPUs (AMD EPYC, Intel Xeon, Intel Xeon 6975P-C).", "PBEsol stresses of the perfect crystal, for its lattice, in the DFT code (2 atoms): 8 s on 16 vCPUs (AMD EPYC).", "PBEsol single point, with a search for lower electronic states, in the DFT code, 3 runs (128 to 156 atoms): 97 to 331 s each on 16 vCPUs (AMD EPYC, Intel Xeon).", "PBEsol single point, with a search for lower electronic states, in the DFT code (128 atoms): 16 s on one H200.", "RPBE stresses of the perfect crystal, for its lattice, in the DFT code (2 atoms): 8 s on 16 vCPUs (AMD EPYC).", "RPBE single point, with a search for lower electronic states, in the DFT code, 3 runs (128 to 156 atoms): 157 to 699 s each on 16 vCPUs (AMD EPYC, Intel Xeon).", "RPBE single point, with a search for lower electronic states, in the DFT code, 2 runs (128 to 156 atoms): 29 s each on one H200.", "r²SCAN relaxation, 5 runs (156 atoms): 204 to 672 s each on 16 vCPUs (AMD EPYC, Intel Xeon).", "r²SCAN single point, with a search for lower electronic states, in the DFT code, in which at least one calculation stopped for want of memory, 2 runs: 93 to 104 s each on 16 vCPUs (AMD EPYC).", "r²SCAN single point, with a search for lower electronic states, in the DFT code, 2 runs (156 atoms): 77 to 85 s each on one H100.", "PBEsol single point, with a search for lower electronic states, in the DFT code, 3 runs (156 atoms): 28 to 41 s each on one H100.", "RPBE single point, with a search for lower electronic states, in the DFT code, 2 runs (156 atoms): 27 to 30 s each on one H100."]}